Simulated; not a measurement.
{"formula": "Na2PtRh2O6", "space_group": "C2/m", "property": "band gap", "method": {"name": "HSE06, without phonons or spin–orbit coupling, but for the values that name the coupling", "program": "dft", "known_error": "In our tests on 13 compounds of Ru, Rh or Os without moments, to which it gave under 2.3 eV, HSE06's gap was always wider than the measured one, by 0.35 eV on average."}, "notes": ["If this gap lies between the filled and the empty d levels of Pt and Rh, excitations within that shell can absorb light far below it.", "HSE06's band edges were sought on its k-mesh, at points where the ground state's bands lie at or near their edges, and where its own levels pointed to a narrower gap. So a place that symmetry doesn't fix is usually taken from those bands, and is only rough.", "The change that spin–orbit coupling makes to the gap is from HSE06 made self-consistent with it.", "Coordinates of k are in the reciprocal axes of the conventional cell."], "structure": {"cell": {"a": 5.359, "b": 9.275, "c": 5.56, "beta": 109.2}, "sites": [["Na", "4g", 0, 0.1689, 0], ["Pt", "2c", 0, 0, 0.5], ["Rh", "4h", 0, 0.3342, 0.5], ["O", "4i", 0.2618, 0, 0.3055], ["O", "8j", 0.2291, 0.167, 0.6918]], "relaxed_in": "r²SCAN", "starting_structure": "a calculated one from the Alexandria database"}, "values": {"band_gap_eV": 3.01, "gap_type": "indirect", "valence_top_at": "near k = (0.29, 0.04, −0.53)", "conduction_bottom_at": "near k = (0.25, 1, 0.27)", "least_direct_gap_eV": 3.2, "least_direct_gap_at": "near k = (0.21, 0.82, 0.27)", "band_gap_with_spin_orbit_eV": 3.06, "least_direct_gap_with_spin_orbit_eV": 3.24}, "ground_state": {"method": "r²SCAN", "program": "dft", "energy_above_hull_meV_per_atom": 19, "band_gap_eV": 1.58, "band_gap_with_spin_orbit_eV": 1.61, "magnetic_order": "none"}, "run_times": {"this_property": ["HSE06 single point with band energies, 2 runs (11 atoms): 12 s (3×3×3 k-mesh, bands at 3 k-points) and 23 s (84 k-points, bands at 9 k-points) on 16 vCPUs (Intel Xeon).", "HSE06+SOC single point with band energies (11 atoms, 3×3×3 k-mesh, bands at 3 k-points): 78 s on 16 vCPUs (Intel Xeon).", "Together these used 30 vCPU-minutes."]}}